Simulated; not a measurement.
{"formula": "Ba2LaGaSe5", "space_group": "Cmc2_1", "property": "orbital make-up of the electronic states", "method": {"name": "r²SCAN+rVV10, with Löwdin's projections of the states", "program": "our DFT code", "known_error": "In our tests on 61 crystals, our DFT code and VASP agreed within 0.05 eV on a centre and 1 point on a share nine times in ten, but another choice of orbitals often changes a share by 10 to 60% of itself, and typically moves a centre by 0.1 eV, or by 0.3 for an early metal's d and 0.7 for a metal's p."}, "notes": ["Our DFT code projects the states on free atoms' orbitals, made orthogonal by Löwdin's method, and our own script averages over energy, so counts and shares are approximate.", "A shell's centre is the mean energy of the middle 80% of its filled states, over all its element's atoms, and its marks are the means around their 10% and 90% points. Its count includes its share of the bonds, so a formally empty shell has one too.", "Energies are from the valence-band top, and states are counted down to −12 eV, or −17 for Ba 5p, La 5d, Ga 4s, Ga 4p and Se 4p. A shell may have gaps between its marks, so its centre is a mean and needn't be a level. Weight in a distant band can pull a mark far out, and the centre too.", "The shares of the highest filled and the lowest empty state are means over any states that are degenerate with them. Those within 0.3 eV can differ, since a flatter band nearby can outweigh that state.", "The rest of the states lies in shells that aren't named, such as most elements' outer s, or in no orbital, as between the atoms. Most metals' empty p shells aren't projected on, so their neighbours' counts and shares take in part of that weight.", "The empty d shell of Ba is projected on for the shares, and not for the counts.", "The d shells of Ba and La are wide enough to take in part of the neighbours' states, so their weight in the filled states can be too high.", "The f shell of La is empty in the free atom, so its count is mixed in from other states, and its weight in the filled states depends much on the projection.", "These states are calculated without spin–orbit coupling, which would split Ba 5p and Se 4p.", "The remaining notes are on the crystal's structure and ground state.", "The gap in r²SCAN+rVV10 is typically 20 to 30% too narrow, by our tests."], "caution": "The crystal's structure or ground state is in some doubt; see the notes after the results.", "structure": {"cell": {"a": 4.285, "b": 18.932, "c": 13.464}, "sites": [["Ba", "4a", 0, 0.1187, 0], ["Ba", "4a", 0, 0.1244, 0.3495], ["La", "4a", 0, 0.1984, 0.6552], ["Ga", "4a", 0, 0.4457, 0.2691], ["Se", "4a", 0, 0.0321, 0.6712], ["Se", "4a", 0, 0.2987, 0.006], ["Se", "4a", 0, 0.3202, 0.3157], ["Se", "4a", 0, 0.3504, 0.6738], ["Se", "4a", 0, 0.4957, 0.9228]], "relaxed_in": "r²SCAN+rVV10", "starting_structure": "a calculated one from the Alexandria database"}, "values": {"filled_shells": {"Ba 5p": {"electrons_per_atom": 6.0, "centre_eV": -12.09, "lower_mark_eV": -12.7, "upper_mark_eV": -11.0}, "La 5d": {"electrons_per_atom": 1.8, "centre_eV": null, "lower_mark_eV": null, "upper_mark_eV": -0.8}, "La 4f": {"electrons_per_atom": 0.2, "centre_eV": -0.86, "lower_mark_eV": -3.3, "upper_mark_eV": -0.3}, "Ga 4s": {"electrons_per_atom": 1.1, "centre_eV": -6.7, "lower_mark_eV": -12.8, "upper_mark_eV": -4.8}, "Ga 4p": {"electrons_per_atom": 1.8, "centre_eV": null, "lower_mark_eV": null, "upper_mark_eV": -1.9}, "Se 4p": {"electrons_per_atom": 4.9, "centre_eV": -1.45, "lower_mark_eV": -3.4, "upper_mark_eV": -0.5}}, "shares_within_0.3_eV_of_the_valence_band_top_percent": {"Se 4p": 90, "La 4f": 3, "Ba 5d": 2, "La 5d": 2, "the rest": 3}, "shares_within_0.3_eV_of_the_conduction_band_bottom_percent": {"Ga 4s": 32, "Se 4p": 26, "Ga 4p": 20, "Ba 5d": 5, "La 5d": 2, "La 4f": 1, "the rest": 13}, "shares_of_the_highest_filled_state_percent": {"Se 4p": 91, "La 4f": 4, "La 5d": 2, "Ba 5d": 1, "the rest": 2}, "shares_of_the_lowest_empty_state_percent": {"Ga 4s": 32, "Se 4p": 22, "Ga 4p": 20, "Ba 5d": 6, "La 5d": 3, "La 4f": 1, "the rest": 17}}, "ground_state": {"method": "r²SCAN+rVV10", "program": "our DFT code", "energy_above_hull_meV_per_atom": 28, "magnetic_order": "none"}, "notes_on_the_results": {"notes": ["Part of La 5d lies far down, among the s bands, which pull its lower mark down to −11.1 eV, and can pull its centre too, which comes out at −2.60 eV, so neither is given as a value.", "Part of Ga 4p lies far down, among the s bands, which pull its lower mark down to −12.5 eV, and can pull its centre too, which comes out at −5.23 eV, so neither is given as a value.", "The highest energy at which Ba 5p holds most of the states is −11.85 eV, with no empty range between that and the next filled states.", "The remaining notes are on the crystal's structure and ground state.", "The crystal lies 28 meV per atom above another structure of this formula, one from OQMD in space group Pnma."]}, "run_times": {"this_property": ["Our DFT code, r²SCAN+rVV10 single point with density of states, 2 runs (18 atoms, 108 k-points, 845-point k-mesh for the density of states): 3.2 to 3.3 min each on 16 vCPUs (AMD EPYC).", "Of these, the runs added for the analysis of the shells (methods run: r²SCAN+rVV10) used 53 vCPU-minutes.", "Of these, the runs added for the analysis of the band edges (methods run: r²SCAN+rVV10) used 51 vCPU-minutes.", "A calculation may also rest on runs that weren't added for it."]}}